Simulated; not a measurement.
{"formula": "HfPtAl", "space_group": "P-62m", "property": "Bader charges", "method": {"name": "r²SCAN, with Bader's analysis of the density", "program": "our DFT code", "known_error": "In our tests on over 100 crystals, our DFT code's and VASP's mean charges of an element differed by 0.01 e in the median, and by about 0.3 e at most, in perchlorates, where our DFT code's match a calculation with all the electrons."}, "notes": ["Sites are numbered by element in the order of the structure's list, and are given only where an element's atoms differ by 0.05 e or more.", "A Bader charge is not an oxidation state: in a salt it's usually smaller, and in an alloy it also counts how the atoms share the space.", "Our own script averages the atoms' charges, and gives any maximum of the density on a bond between two like atoms of a non-metal or metalloid to those atoms.", "Electrons between the atoms, as in an electride, count as an atom's unless the density has a maximum there.", "The values leave out spin–orbit coupling."], "structure": {"cell": {"a": 6.726, "c": 3.996}, "sites": [["Hf", "3f", 0.416, 0, 0], ["Pt", "1a", 0, 0, 0], ["Pt", "2d", "1/3", "2/3", 0.5], ["Al", "3g", 0.7523, 0, 0.5]], "relaxed_in": "r²SCAN", "starting_structure": "a calculated one from the Materials Project"}, "values": {"mean_charges_e": {"Hf": 1.77, "Pt": -3.51, "Al": 1.74}, "charges_of_unlike_sites_e": {"Pt1": -3.93, "Pt2": -3.3}, "mean_basin_volumes_Å3": {"Hf": 13.7, "Pt": 31.2, "Al": 7.3}}, "ground_state": {"method": "r²SCAN", "program": "our DFT code", "energy_above_hull_meV_per_atom": 9, "magnetic_order": "none"}, "notes_on_the_results": {"notes": ["The remaining notes are on the crystal's structure and ground state.", "The crystal lies 9 meV per atom above another structure of this formula, one from the Materials Project in space group P-62c."]}, "run_times": {"this_property": ["Our DFT code, r²SCAN single point with Bader charges (9 atoms, 832 k-points): 75 s on 4 vCPUs (AMD EPYC)."]}}